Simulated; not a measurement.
{"formula": "CaPd4In", "space_group": "F-43m", "property": "plasma frequency and Fermi velocity", "method": {"name": "r²SCAN", "program": "The DFT code and BoltzTraP2 26.3.1", "known_error": "In our tests on 28 metals, its plasma frequencies missed the measured ones by 13% in the median and were mostly too high, most of all in the magnets Fe and FeSn, at 1.7 and 2.6 times the measured."}, "notes": ["BoltzTraP2 interpolated the bands from 72 irreducible k-points. The sums over the Fermi surface are at 300 K, without spin–orbit coupling. The plasma frequency is Drude's, unscreened. All electrons are taken to have one mean free path λ, which isn't calculated. Correlations that make electrons heavier are left out."], "structure": {"cell": {"a": 7.564}, "sites": [["Ca", "4a", 0, 0, 0], ["Pd", "16e", 0.6245, 0.6245, 0.6245], ["In", "4c", 0.25, 0.25, 0.25]], "relaxed_in": "r²SCAN", "starting_structure": "a calculated one from the Alexandria database"}, "values": {"plasma_frequency_eV": 4.18, "rms_fermi_velocity_1e5_m_per_s": 5.19, "resistivity_times_mean_free_path_1e-16_ohm_m2": 15.0}, "ground_state": {"method": "r²SCAN", "program": "dft", "energy_above_hull_meV_per_atom": 75, "magnetic_order": "none"}, "notes_on_the_results": {"notes": ["On their own k-mesh, these sums have 0.45 states per eV and atom at the Fermi level."]}, "run_times": {"this_property": ["r²SCAN single point with band energies, 3 runs (6 atoms, 432 k-points): from 8 s (bands at 35 k-points) to 34 s (bands at 320 k-points) on 4 vCPUs (AMD EPYC), summing to 53 s.", "BoltzTraP2, band interpolation and Boltzmann transport, 2 runs (6 atoms, 6 bands): 5 s (72 irreducible k-points) and 6 s (35 irreducible k-points) on 4 vCPUs (AMD EPYC).", "Together these used 4.3 vCPU-minutes."]}}